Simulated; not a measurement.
{"formula": "PdPtAuIn", "space_group": "F-43m", "property": "orbital make-up of the electronic states", "method": {"name": "r²SCAN, with Löwdin's projections of the states", "program": "our DFT code", "known_error": "In our tests on 61 crystals, our DFT code and VASP agreed within 0.05 eV on a centre and 1 point on a share nine times in ten, but another choice of orbitals often changes a share by 10 to 60% of itself, and typically moves a centre by 0.1 eV, or by 0.3 for an early metal's d and 0.7 for a metal's p."}, "notes": ["Our DFT code projects the states on free atoms' orbitals, made orthogonal by Löwdin's method, and our own script averages over energy, so counts and shares are approximate.", "A shell's centre is the mean energy of the middle 80% of its filled states, over all its element's atoms, and its marks are the means around their 10% and 90% points. Its count includes its share of the bonds, so a formally empty shell has one too.", "Energies are from the Fermi level, and states are counted down to −12 eV, or −17 for In 5s and In 5p. A shell may have gaps between its marks, so its centre is a mean and needn't be a level. Weight in a distant band can pull a mark far out, and the centre too.", "Densities of states are of both spins, and are converged to about 5%, except beside narrow peaks and in dips. Those at the Fermi level are averaged over about 0.1 eV, so beside a steep edge they take in its tail.", "The rest of the states lies in shells that aren't named, such as most elements' outer s, or in no orbital, as between the atoms. Most metals' empty p shells aren't projected on, so their neighbours' counts and shares take in part of that weight.", "These states are calculated without spin–orbit coupling, which would split Au 5d, In 5p and Pt 5d."], "caution": "The crystal's structure or ground state is in some doubt; see the notes after the results.", "structure": {"cell": {"a": 6.457}, "sites": [["Pd", "4a", 0, 0, 0], ["Pt", "4b", 0.5, 0.5, 0.5], ["Au", "4c", 0.25, 0.25, 0.25], ["In", "4d", 0.75, 0.75, 0.75]], "relaxed_in": "r²SCAN", "starting_structure": "a calculated one from the Alexandria database"}, "values": {"filled_shells": {"Pd 4d": {"electrons_per_atom": 9.4, "centre_eV": -2.78, "lower_mark_eV": -5.2, "upper_mark_eV": -1.4}, "Pt 5d": {"electrons_per_atom": 9.2, "centre_eV": -3.02, "lower_mark_eV": -5.5, "upper_mark_eV": -1.3}, "Au 5d": {"electrons_per_atom": 9.7, "centre_eV": -4.47, "lower_mark_eV": -5.8, "upper_mark_eV": -1.9}, "In 5s": {"electrons_per_atom": 1.2, "centre_eV": -6.53, "lower_mark_eV": -8.6, "upper_mark_eV": -2.2}, "In 5p": {"electrons_per_atom": 2.1, "centre_eV": -4.1, "lower_mark_eV": -6.9, "upper_mark_eV": -0.8}}, "states_at_the_fermi_level_per_eV_per_atom": 0.37, "mean_states_per_eV_per_atom_in_ranges_from_the_fermi_level": {"−1.5 to 0 eV": 0.64, "−0.3 to 0 eV": 0.38, "0 to 0.3 eV": 0.35, "0 to 1.5 eV": 0.31}, "shares_at_the_fermi_level_percent": {"In 5p": 27, "Pt 5d": 22, "Pd 4d": 20, "Au 5d": 7, "In 5s": 5, "the rest": 20}, "states_at_the_fermi_level_per_eV_per_atom_of_its_element": {"Pd 4d": 0.29, "Pt 5d": 0.33, "Au 5d": 0.1, "In 5s": 0.068, "In 5p": 0.4}}, "ground_state": {"method": "r²SCAN", "program": "our DFT code", "energy_above_hull_meV_per_atom": 51, "magnetic_order": "none"}, "notes_on_the_results": {"notes": ["Within 1.5 eV of the Fermi level the density of states, per eV and atom and averaged over about 0.1 eV, is highest (2.12) at −1.40 eV. It stays above half of that from −1.78 to −1.23 eV, which reaches beyond those 1.5 eV. Within 1.5 eV of the Fermi level it is lowest (0.22) at −0.85 eV.", "The remaining notes are on the crystal's structure and ground state.", "The crystal lies 51 meV per atom above another structure of this formula, one from Alexandria in space group Pmmm."]}, "run_times": {"this_property": ["Our DFT code, r²SCAN single point with density of states (4 atoms, 10×10×10 k-mesh, 18×18×18 k-mesh for the density of states): 28 s on 4 vCPUs (Intel Xeon)."]}}